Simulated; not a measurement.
{"formula": "Na2MoO4", "space_group": "Fd-3m", "property": "relaxed structure and ground state", "method": {"name": "LDA", "program": "dft", "in_general": "The crystal is relaxed with density functional theory in a plane-wave PAW code, using LDA, the local density approximation, with spin. DFT starts from a learned potential's guess (PET-MAD or PET-OMat) where that lies near the starting structure, and from the starting structure too where the guess goes far. A few collinear magnetic orders are tried wherever a moment survives, and the relaxation keeps the starting symmetry unless such an order lowers it. All this is at 0 K, for perfectly ordered crystals, without zero-point energy, spin–orbit coupling, a Hubbard U or long-range dispersion forces.", "caveats": ["Its PAW files were made for PBE, and in tests two programs' LDA formation energies typically differed by 0.01 eV per atom, and by 0.02 in oxides."]}, "structure": {"origin_choice": 2, "cell": {"a": 8.908}, "sites": [["Na", "16c", 0, 0, 0], ["Mo", "8b", 0.375, 0.375, 0.375], ["O", "32e", 0.2606, 0.2606, 0.2606]], "relaxed_in": "LDA", "starting_structure": "a measured one from the Crystallography Open Database", "before_relaxation": {"space_group": "Fd-3m", "origin_choice": 2, "cell": {"a": 9.109}, "sites": [["Na", "16c", 0, 0, 0], ["Mo", "8b", 0.375, 0.375, 0.375], ["O", "32e", 0.2627, 0.2627, 0.2627]]}}, "values": {"volume_Å3_per_atom": 12.62, "density_g_per_cm3": 3.87, "formation_energy_eV_per_atom": -2.287, "band_gap_eV": 4.5, "least_direct_gap_eV": 4.52, "magnetic_order": "none"}, "measured": ["Measured at 298 K: a = 9.109 Å (Fortes, Acta Crystallographica E, 2015; COD 2240655). The relaxed volume is 6.5% smaller. In the measured cell, the relaxed fractional coordinates put every atom within 0.04 Å of its measured place."], "notes_on_the_results": {"notes": ["Relaxed Na₂MoO₄: space group Fd-3m, 14 atoms in the primitive cell, 12.62 Å³ per atom, 3.87 g/cm³", "Neighbours: Na has 6 O at 2.32 Å [NaO₆ octahedron, angles 85 to 95°]. Mo has 4 O at 1.77 Å [MoO₄ tetrahedron]. O has 1 Mo at 1.77 Å and 3 Na at 2.32 Å. The shortest Na–Na distance is 3.15 Å, Na–Mo 3.69 Å and Mo–Mo 3.86 Å.", "Formation energy: −2.287 eV per atom, from bcc Na (space group Im-3m), bcc Mo (space group Im-3m) and O₂ molecules.", "Magnetism: no moments survive from a start with parallel spins.", "Band gap (LDA): 4.50 eV, indirect, from a point near k = (0.09, 0.09, 0.01) to a point near k = (0.51, 0, 0). The least direct gap is 4.52 eV, at a point near k = (0.22, 0, 0). Here k is in the reciprocal axes of the conventional cell."]}, "run_times": {"this_calculation": ["LDA single point, 2 runs (14 atoms): 3 s (4×4×4 k-mesh, spin-polarised) and 3 s (6×6×6 k-mesh) on 4 vCPUs.", "LDA relaxation (14 atoms, 4×4×4 k-mesh, 5 steps): 5 s on 4 vCPUs (AMD EPYC).", "LDA single point with band energies, 3 runs (14 atoms, 4×4×4 k-mesh): from 1 s (bands at 7 k-points) to 3 s (bands at 29 k-points) on 4 vCPUs (AMD EPYC), summing to 7 s.", "Together these used 72 vCPU-seconds."]}}